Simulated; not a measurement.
{"formula": "SrAu8Bi3", "space_group": "R3m", "property": "Bader charges", "method": {"name": "r²SCAN, with Bader's analysis of the density", "program": "our DFT code", "known_error": "In our tests on over 100 crystals, our DFT code's and VASP's mean charges of an element differed by 0.01 e in the median, and by about 0.3 e at most, in perchlorates, where our DFT code's match a calculation with all the electrons."}, "notes": ["Sites are numbered by element in the order of the structure's list, and are given only where an element's atoms differ by 0.05 e or more.", "A Bader charge is not an oxidation state: in a salt it's usually smaller, and in an alloy it also counts how the atoms share the space.", "Our own script averages the atoms' charges, and gives any maximum of the density on a bond between two like atoms of a non-metal or metalloid to those atoms.", "Electrons between the atoms, as in an electride, count as an atom's unless the density has a maximum there.", "The values leave out spin–orbit coupling."], "structure": {"cell": {"a": 5.697, "c": 28.08}, "sites": [["Sr", "3a", 0, 0, 0], ["Au", "3a", 0, 0, 0.1901], ["Au", "3a", 0, 0, 0.6885], ["Au", "9b", 0.1662, 0.8338, 0.273], ["Au", "9b", 0.1675, 0.8325, 0.7719], ["Bi", "3a", 0, 0, 0.3869], ["Bi", "3a", 0, 0, 0.5044], ["Bi", "3a", 0, 0, 0.8697]], "relaxed_in": "r²SCAN", "starting_structure": "a calculated one from the Alexandria database"}, "values": {"mean_charges_e": {"Sr": 1.46, "Au": -0.33, "Bi": 0.41}, "charges_of_unlike_sites_e": {"Au1": -0.28, "Au2": -0.39, "Au3": -0.35, "Au4": -0.32, "Bi1": 0.33, "Bi2": 0.54, "Bi3": 0.35}, "mean_basin_volumes_Å3": {"Sr": 17.7, "Au": 21.1, "Bi": 25.4}}, "ground_state": {"method": "r²SCAN", "program": "our DFT code", "energy_above_hull_meV_per_atom": 37, "magnetic_order": "none"}, "run_times": {"this_property": ["Our DFT code, r²SCAN single point with Bader charges (12 atoms, 392 k-points): 56 s on 4 vCPUs (AMD EPYC)."]}}